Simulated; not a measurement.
{"formula": "Rb4TeSe", "space_group": "P4/mmm", "property": "spin–orbit splittings at the band edges", "method": {"name": "r²SCAN with spin–orbit coupling", "program": "dft", "known_error": "In our tests on 11 semiconductors with no atom heavier than tellurium, r²SCAN's split-off energies were typically 5% under the measured ones (in Carrier and Wei, arXiv:cond-mat/0403409), while its gaps are usually too narrow, and its spin splittings have had only one test against measurement (Sakano et al., arXiv:1205.3005)."}, "notes": ["The bands, and so the gap, were made self-consistent with spin–orbit coupling, with no atom moved.", "The crystal has an inversion, which with time reversal keeps every level twofold, so no band's spins are split.", "The remaining notes are on the crystal's structure and ground state.", "The gap in r²SCAN+rVV10 is typically 20 to 30% too narrow, by our tests.", "With spin–orbit coupling a gap in r²SCAN+rVV10 is usually too narrow, so it needn't be nearer the real one than the gap without."], "values": {"r²SCAN_gap_without_the_coupling_eV": 2.23, "r²SCAN_gap_with_the_coupling_eV": 2.09, "valence_top_at": "Γ", "conduction_bottom_at": "Γ", "valence_spin_splitting_meV": 0, "valence_spin_splitting_coefficient_α_eV_Å": 0, "conduction_spin_splitting_meV": 0, "conduction_spin_splitting_coefficient_α_eV_Å": 0}, "structure": {"cell": {"a": 5.806, "c": 8.261}, "sites": [["Rb", "4i", 0, 0.5, 0.2628], ["Te", "1a", 0, 0, 0], ["Se", "1d", 0.5, 0.5, 0.5]], "relaxed_in": "r²SCAN+rVV10", "starting_structure": "a calculated one from the Open Quantum Materials Database"}, "ground_state": {"method": "r²SCAN+rVV10", "program": "dft", "energy_above_hull_meV_per_atom": 13, "magnetic_order": "none"}, "notes_on_the_results": {"notes": ["Without the coupling, the valence edge at M has three levels within 39 meV. With it, the second pair of levels there lies 10 meV lower than the first, and the third 148 meV lower. The closest fit to one threefold level has a split-off energy of 140 meV. That doesn't count as a value, since without the coupling another level lies only 42 meV beyond them, and may be among those pairs.", "Without the coupling, the conduction edge isn't a threefold level that lies clear of the other bands, so it gets no split-off energy."]}, "run_times": {"this_property": ["r²SCAN single point, 2 runs (6 atoms): 4 s (36 k-points) and 7 s (150 k-points) on 4 vCPUs (AMD EPYC).", "r²SCAN single point with band energies, 3 runs (6 atoms, 36 k-points): from 5 s (bands at 28 k-points) to 9 s (bands at 65 k-points) on 4 vCPUs (AMD EPYC), summing to 19 s.", "r²SCAN+SOC single point with band energies (6 atoms, 36 k-points, with a search for the band edges over many further k-points): 3 s on 16 vCPUs (AMD EPYC).", "Together these used 2.8 vCPU-minutes."]}}